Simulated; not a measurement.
{"formula": "Sc2(CO3)3", "space_group": "I2_13", "property": "large polarons", "method": {"name": "r²SCAN, by Fröhlich's model and Feynman's solution of it, from the band masses, the Born charges and the vibrations at Γ", "program": "dft", "known_error": "In our tests on six simple semiconductors and halides, the electrons' coupling lay within 20% of the value that follows from measurements in five (listed by Devreese, arXiv:cond-mat/0004497) and was half of it in CuCl (whose measured phonon we took from memory), and holes, edges of d or f bands and compounds of Pb, Bi or Po weren't tested."}, "notes": ["The remaining notes are on the crystal's structure and ground state.", "The gap in r²SCAN is typically 20 to 30% too narrow, by our tests."], "caution": "Some of these results are doubtful; see the notes after them.", "values": {"electron_frohlich_coupling": null, "electron_polaron_binding_meV": null, "electron_polaron_mass_m_e": null, "hole_frohlich_coupling": null, "hole_polaron_binding_meV": null, "hole_polaron_mass_m_e": null, "mean_longitudinal_polar_phonon_meV": null}, "structure": {"cell": {"a": 8.806}, "sites": [["Sc", "8a", 0.0421, 0.0421, 0.0421], ["C", "12b", 0.3556, 0, 0.25], ["O", "12b", 0.498, 0, 0.25], ["O", "24c", 0.0173, 0.1249, 0.2824]], "relaxed_in": "r²SCAN", "starting_structure": "a guess, made by putting other elements into another crystal's structure, and relaxing or resizing it with learned potentials"}, "ground_state": {"method": "r²SCAN", "program": "dft", "energy_above_hull_meV_per_atom": 0, "magnetic_order": "none"}, "notes_on_the_results": {"notes": ["A vibration at Γ is imaginary, at 136i cm⁻¹, so the crystal would distort. That vibration's kinetic energy is 82% O and 13% Sc. The model can't be solved with that vibration. ε∞, which doesn't depend on the vibrations, is 3.03."]}, "run_times": {"this_property": ["r²SCAN DFPT Γ-point phonons, permittivity and Born charges with their ground state (28 atoms, 3×3×3 k-mesh, further k-points of its own for the field's response): 47 s on 16 vCPUs (AMD EPYC).", "r²SCAN single point with band energies, 4 runs (28 atoms, 3×3×3 k-mesh): from 10 s (bands at 21 k-points) to 26 s (bands at 99 k-points) on 16 vCPUs (AMD EPYC), summing to 71 s.", "r²SCAN single point with band energies, 2 runs (28 atoms, 3×3×3 k-mesh, bands at 1 k-point): 8 to 9 s each on 4 vCPUs (AMD EPYC).", "Together these used 33 vCPU-minutes."]}}